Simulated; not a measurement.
{"formula": "La2Ag3GaAl4", "space_group": "P-4m2", "property": "Bader charges", "method": {"name": "r²SCAN, with Bader's analysis of the density", "program": "our DFT code", "known_error": "In our tests on over 100 crystals, our DFT code's and VASP's mean charges of an element differed by 0.01 e in the median, and by about 0.3 e at most, in perchlorates, where our DFT code's match a calculation with all the electrons."}, "notes": ["Sites are numbered by element in the order of the structure's list, and are given only where an element's atoms differ by 0.05 e or more.", "A Bader charge is not an oxidation state: in a salt it's usually smaller, and in an alloy it also counts how the atoms share the space.", "Our own script averages the atoms' charges, and gives any maximum of the density on a bond between two like atoms of a non-metal or metalloid to those atoms.", "Electrons between the atoms, as in an electride, count as an atom's unless the density has a maximum there."], "values": {"mean_charges_e": {"La": 1.49, "Ag": -1.86, "Ga": -1.14, "Al": 0.94}, "charges_of_unlike_sites_e": {"Ag1": -1.34, "Ag2": -2.13, "Al1": 0.99, "Al2": 1.0, "Al3": 0.88}, "mean_basin_volumes_Å3": {"La": 23.4, "Ag": 28.7, "Ga": 24.5, "Al": 13.5}}, "structure": {"cell": {"a": 4.42, "c": 10.805}, "sites": [["La", "2g", 0, 0.5, 0.2459], ["Ag", "1a", 0, 0, 0], ["Ag", "2g", 0, 0.5, 0.6308], ["Ga", "1b", 0.5, 0.5, 0], ["Al", "1c", 0.5, 0.5, 0.5], ["Al", "1d", 0, 0, 0.5], ["Al", "2g", 0, 0.5, 0.8668]], "relaxed_in": "r²SCAN", "starting_structure": "a calculated one from the Alexandria database"}, "ground_state": {"method": "r²SCAN", "program": "our DFT code", "energy_above_hull_meV_per_atom": 32, "magnetic_order": "none"}, "run_times": {"this_property": ["Our DFT code, r²SCAN single point with Bader charges (10 atoms, 432 k-points): 44 s on 4 vCPUs (AMD EPYC)."]}}